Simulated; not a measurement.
{"material": "amorphous Si₀.₆Sn₀.₄O₂ on GaN", "family": "amorphous insulators on GaN and silicon carbide", "design": {"channel": "GaN", "host": "Si", "guest": "Sn", "share": 0.4, "nitrogen": 0}, "what": "one periodic stack of amorphous Si₀.₆Sn₀.₄O₂ and GaN(0001), with two interfaces", "formula": "Ga120Sn16H18N120O89Si24", "method": "Quenched from the melt with the learned potential PET-MAD, and partly relaxed in r²SCAN with the channel's inner planes held. The barriers use this stack's line-up, HSE06 edges for the channel, and dielectric-dependent PBE0 edges for the vibrating glass. The channel is two mirrored halves, whose backs are capped with hydrogen and face each other across a gap.", "check_against_measurements": {"summary": "Barriers for holes were compared with 18 photoemission values from three groups, mostly of simple oxides on GaN. A change of insulator within one group's values was 0.63 eV off, against 1.03 eV for predicting no change, but among the metal oxides alone it was hardly better than predicting no change. Barriers for electrons failed the same check (1.6 eV off, no better than no change), and oxynitrides, the interface's own dipole and the other properties are unchecked.", "properties": {"barrier for holes": {"bar": "missed, with an error in a change of 0.63 eV, where 0.5 was allowed and predicting no change gives 1.03", "least_change_taken_as_resolved": "0.65 eV"}}, "failed": {"barrier for electrons": "an error in a change of 1.63 eV, against a bar of 0.50 and 1.60 for predicting no change"}}, "known_limit": "Against 12 measured cases on GaN and SiC, ten of this method's conduction edges were within about 0.8 eV, as often high as low. MgO's was about 3 eV too low, and that of an oxide of Al and Ti 1.5 eV too high. So a change in the barrier for electrons between insulators was no better than predicting none.", "caveats": ["By our own rule, a cell is partly crystallised if its cations' strongest Bragg peak is over half a perfect crystal's. Glassy ones have 0.15 to 0.4 of it, and some lie between.", "The hybrid's gaps of these glasses can miss those of real films by about 2 eV either way. Silica's is 9.9 eV against a measured 8.9 (Afanas'ev and Stesmans, 2000), and MgO's barriers on GaN are 2.3 eV for holes and 0.1 for electrons, against a measured 1.2 and 2.8 (Supardan and colleagues, 2019)."], "against_photoemission": "This very pair wasn't compared. In the check's SiO₂ on GaN, the barrier for holes is within 0.1 eV of the median of 2 series of measurements (whose values span 1.2 eV). This design may miss by another amount.", "quench_ps": 13.8, "partly_crystallised": false, "strongest_bragg_peak_of_the_cations": 0.172, "barriers_ev": {"electrons": -0.398, "holes": 3.302}, "r2scan_gap_at_one_k_point_ev": 0.668, "largest_force_left_ev_angstrom": 0.576, "structure_from_learned_potential": {"lattice_angstrom": [[9.567, 5.524, 0.0], [-9.567, 5.524, 0.0], [0.0, 0.0, 48.378]], "sites_fractional": [["Ga", 0.9958, 0.4963, 0.5816], ["Ga", 0.1677, 0.8356, 0.5796], ["Ga", 0.9928, 0.9878, 0.5806], ["Ga", 0.1688, 0.3362, 0.5852], ["Ga", 0.3307, 0.6698, 0.5801], ["Ga", 0.3343, 0.1673, 0.582], ["Ga", 0.5101, 0.5212, 0.5795], ["Ga", 0.6619, 0.8226, 0.5787], ["Ga", 0.4976, 0.999, 0.579], ["Ga", 0.6654, 0.3314, 0.5773], ["Ga", 0.8339, 0.6617, 0.5793], ["Ga", 0.8247, 0.152, 0.5822], ["N", 0.1622, 0.664, 0.5672], ["N", 0.3333, 0.0043, 0.5657], ["N", 0.1634, 0.1651, 0.5699], ["N", 0.3316, 0.4996, 0.5678], ["N", 0.4999, 0.834, 0.5658], ["N", 0.4993, 0.3408, 0.568], ["N", 0.6768, 0.6679, 0.5634], ["N", 0.83, 0.9918, 0.5663], ["N", 0.6672, 0.1647, 0.5661], ["N", 0.8333, 0.4947, 0.565], ["N", 0.9986, 0.8267, 0.5653], ["N", 0.9972, 0.3258, 0.57], ["Ga", 0.1656, 0.6663, 0.527], ["Ga", 0.3331, 0.0008, 0.5263], ["Ga", 0.1662, 0.1669, 0.5282], ["Ga", 0.3324, 0.4992, 0.5273], ["Ga", 0.5001, 0.8336, 0.5262], ["Ga", 0.4995, 0.3345, 0.527], ["Ga", 0.6683, 0.6668, 0.5249], ["Ga", 0.833, 0.9988, 0.5266], ["Ga", 0.6674, 0.1659, 0.5263], ["Ga", 0.8341, 0.5, 0.5259], ["Ga", 0.9994, 0.8322, 0.5262], ["Ga", 0.9997, 0.332, 0.5283], ["N", 0.0, 0.5, 0.513], ["N", 0.1667, 0.8333, 0.513], ["N", 0.0, 0.0, 0.513], ["N", 0.1667, 0.3333, 0.513], ["N", 0.3333, 0.6667, 0.513], ["N", 0.3333, 0.1667, 0.513], ["N", 0.5, 0.5, 0.513], ["N", 0.6667, 0.8333, 0.513], ["N", 0.5, 0.0, 0.513], ["N", 0.6667, 0.3333, 0.513], ["N", 0.8333, 0.6667, 0.513], ["N", 0.8333, 0.1667, 0.513], ["Ga", 0.0, 0.5, 0.4726], ["Ga", 0.1667, 0.8333, 0.4726], ["Ga", 0.0, 0.0, 0.4726], ["Ga", 0.1667, 0.3333, 0.4726], ["Ga", 0.3333, 0.6667, 0.4726], ["Ga", 0.3333, 0.1667, 0.4726], ["Ga", 0.5, 0.5, 0.4726], ["Ga", 0.6667, 0.8333, 0.4726], ["Ga", 0.5, 0.0, 0.4726], ["Ga", 0.6667, 0.3333, 0.4726], ["Ga", 0.8333, 0.6667, 0.4726], ["Ga", 0.8333, 0.1667, 0.4726], ["N", 0.1667, 0.6667, 0.4594], ["N", 0.3333, 1.0, 0.4594], ["N", 0.1667, 0.1667, 0.4594], ["N", 0.3333, 0.5, 0.4594], ["N", 0.5, 0.8333, 0.4594], ["N", 0.5, 0.3333, 0.4594], ["N", 0.6667, 0.6667, 0.4594], ["N", 0.8333, 1.0, 0.4594], ["N", 0.6667, 0.1667, 0.4594], ["N", 0.8333, 0.5, 0.4594], ["N", 0.0, 0.8333, 0.4594], ["N", 1.0, 0.3333, 0.4594], ["Ga", 0.1667, 0.6667, 0.4189], ["Ga", 0.3333, 1.0, 0.4189], ["Ga", 0.1667, 0.1667, 0.4189], ["Ga", 0.3333, 0.5, 0.4189], ["Ga", 0.5, 0.8333, 0.4189], ["Ga", 0.5, 0.3333, 0.4189], ["Ga", 0.6667, 0.6667, 0.4189], ["Ga", 0.8333, 1.0, 0.4189], ["Ga", 0.6667, 0.1667, 0.4189], ["Ga", 0.8333, 0.5, 0.4189], ["Ga", 0.0, 0.8333, 0.4189], ["Ga", 1.0, 0.3333, 0.4189], ["N", 0.0, 0.5, 0.4057], ["N", 0.1667, 0.8333, 0.4057], ["N", 0.0, 0.0, 0.4057], ["N", 0.1667, 0.3333, 0.4057], ["N", 0.3333, 0.6667, 0.4057], ["N", 0.3333, 0.1667, 0.4057], ["N", 0.5, 0.5, 0.4057], ["N", 0.6667, 0.8333, 0.4057], ["N", 0.5, 0.0, 0.4057], ["N", 0.6667, 0.3333, 0.4057], ["N", 0.8333, 0.6667, 0.4057], ["N", 0.8333, 0.1667, 0.4057], ["Ga", 0.0, 0.5, 0.3652], ["Ga", 0.1667, 0.8333, 0.3652], ["Ga", 0.0, 0.0, 0.3652], ["Ga", 0.1667, 0.3333, 0.3652], ["Ga", 0.3333, 0.6667, 0.3652], ["Ga", 0.3333, 0.1667, 0.3652], ["Ga", 0.5, 0.5, 0.3652], ["Ga", 0.6667, 0.8333, 0.3652], ["Ga", 0.5, 0.0, 0.3652], ["Ga", 0.6667, 0.3333, 0.3652], ["Ga", 0.8333, 0.6667, 0.3652], ["Ga", 0.8333, 0.1667, 0.3652], ["N", 0.1667, 0.6667, 0.352], ["N", 0.3333, 1.0, 0.352], ["N", 0.1667, 0.1667, 0.352], ["N", 0.3333, 0.5, 0.352], ["N", 0.5, 0.8333, 0.352], ["N", 0.5, 0.3333, 0.352], ["N", 0.6667, 0.6667, 0.352], ["N", 0.8333, 1.0, 0.352], ["N", 0.6667, 0.1667, 0.352], ["N", 0.8333, 0.5, 0.352], ["N", 0.0, 0.8333, 0.352], ["N", 1.0, 0.3333, 0.352], ["H", 0.3333, 1.0, 0.3309], ["H", 0.1667, 0.1667, 0.3309], ["H", 0.3333, 0.5, 0.3309], ["H", 0.5, 0.8333, 0.3309], ["H", 0.6667, 0.6667, 0.3309], ["H", 0.6667, 0.1667, 0.3309], ["H", 0.8333, 0.5, 0.3309], ["H", 0.0, 0.8333, 0.3309], ["H", 1.0, 0.3333, 0.3309], ["Ga", 0.9942, 0.4966, 0.0002], ["Ga", 0.1632, 0.8327, 0.9989], ["Ga", 0.9908, 0.9999, 0.9986], ["Ga", 0.1663, 0.3367, 0.0012], ["Ga", 0.33, 0.6665, 0.0006], ["Ga", 0.3259, 0.1625, 0.9998], ["Ga", 0.5013, 0.503, 0.0003], ["Ga", 0.6567, 0.8301, 0.9973], ["Ga", 0.4969, 0.9978, 0.0011], ["Ga", 0.6525, 0.3275, 0.9975], ["Ga", 0.8309, 0.6626, 0.9977], ["Ga", 0.8313, 0.1701, 0.0038], ["N", 0.16, 0.6651, 0.0129], ["N", 0.3277, 0.9978, 0.0135], ["N", 0.16, 0.1644, 0.0128], ["N", 0.3343, 0.502, 0.0138], ["N", 0.4973, 0.8326, 0.0145], ["N", 0.4903, 0.3307, 0.0135], ["N", 0.6701, 0.672, 0.0129], ["N", 0.8247, 0.9964, 0.0127], ["N", 0.6625, 0.1686, 0.0138], ["N", 0.824, 0.4917, 0.0124], ["N", 0.9957, 0.8343, 0.0123], ["N", 1.0, 0.3366, 0.0155], ["Ga", 0.1658, 0.6667, 0.0532], ["Ga", 0.3323, 0.9994, 0.0534], ["Ga", 0.1657, 0.166, 0.0531], ["Ga", 0.3343, 0.5006, 0.0536], ["Ga", 0.5007, 0.8334, 0.0537], ["Ga", 0.4991, 0.3331, 0.0533], ["Ga", 0.6681, 0.6684, 0.0528], ["Ga", 0.8318, 0.9979, 0.0531], ["Ga", 0.6656, 0.1678, 0.0536], ["Ga", 0.8314, 0.4984, 0.0527], ["Ga", 0.999, 0.8331, 0.0526], ["Ga", 0.0007, 0.3347, 0.0546], ["N", 0.0, 0.5, 0.0669], ["N", 0.1667, 0.8333, 0.0669], ["N", 0.0, 0.0, 0.0669], ["N", 0.1667, 0.3333, 0.0669], ["N", 0.3333, 0.6667, 0.0669], ["N", 0.3333, 0.1667, 0.0669], ["N", 0.5, 0.5, 0.0669], ["N", 0.6667, 0.8333, 0.0669], ["N", 0.5, 0.0, 0.0669], ["N", 0.6667, 0.3333, 0.0669], ["N", 0.8333, 0.6667, 0.0669], ["N", 0.8333, 0.1667, 0.0669], ["Ga", 0.0, 0.5, 0.1074], ["Ga", 0.1667, 0.8333, 0.1074], ["Ga", 0.0, 0.0, 0.1074], ["Ga", 0.1667, 0.3333, 0.1074], ["Ga", 0.3333, 0.6667, 0.1074], ["Ga", 0.3333, 0.1667, 0.1074], ["Ga", 0.5, 0.5, 0.1074], ["Ga", 0.6667, 0.8333, 0.1074], ["Ga", 0.5, 0.0, 0.1074], ["Ga", 0.6667, 0.3333, 0.1074], ["Ga", 0.8333, 0.6667, 0.1074], ["Ga", 0.8333, 0.1667, 0.1074], ["N", 0.1667, 0.6667, 0.1206], ["N", 0.3333, 1.0, 0.1206], ["N", 0.1667, 0.1667, 0.1206], ["N", 0.3333, 0.5, 0.1206], ["N", 0.5, 0.8333, 0.1206], ["N", 0.5, 0.3333, 0.1206], ["N", 0.6667, 0.6667, 0.1206], ["N", 0.8333, 1.0, 0.1206], ["N", 0.6667, 0.1667, 0.1206], ["N", 0.8333, 0.5, 0.1206], ["N", 0.0, 0.8333, 0.1206], ["N", 1.0, 0.3333, 0.1206], ["Ga", 0.1667, 0.6667, 0.1611], ["Ga", 0.3333, 1.0, 0.1611], ["Ga", 0.1667, 0.1667, 0.1611], ["Ga", 0.3333, 0.5, 0.1611], ["Ga", 0.5, 0.8333, 0.1611], ["Ga", 0.5, 0.3333, 0.1611], ["Ga", 0.6667, 0.6667, 0.1611], ["Ga", 0.8333, 1.0, 0.1611], ["Ga", 0.6667, 0.1667, 0.1611], ["Ga", 0.8333, 0.5, 0.1611], ["Ga", 0.0, 0.8333, 0.1611], ["Ga", 1.0, 0.3333, 0.1611], ["N", 0.0, 0.5, 0.1743], ["N", 0.1667, 0.8333, 0.1743], ["N", 0.0, 0.0, 0.1743], ["N", 0.1667, 0.3333, 0.1743], ["N", 0.3333, 0.6667, 0.1743], ["N", 0.3333, 0.1667, 0.1743], ["N", 0.5, 0.5, 0.1743], ["N", 0.6667, 0.8333, 0.1743], ["N", 0.5, 0.0, 0.1743], ["N", 0.6667, 0.3333, 0.1743], ["N", 0.8333, 0.6667, 0.1743], ["N", 0.8333, 0.1667, 0.1743], ["Ga", 0.0, 0.5, 0.2147], ["Ga", 0.1667, 0.8333, 0.2147], ["Ga", 0.0, 0.0, 0.2147], ["Ga", 0.1667, 0.3333, 0.2147], ["Ga", 0.3333, 0.6667, 0.2147], ["Ga", 0.3333, 0.1667, 0.2147], ["Ga", 0.5, 0.5, 0.2147], ["Ga", 0.6667, 0.8333, 0.2147], ["Ga", 0.5, 0.0, 0.2147], ["Ga", 0.6667, 0.3333, 0.2147], ["Ga", 0.8333, 0.6667, 0.2147], ["Ga", 0.8333, 0.1667, 0.2147], ["N", 0.1667, 0.6667, 0.228], ["N", 0.3333, 1.0, 0.228], ["N", 0.1667, 0.1667, 0.228], ["N", 0.3333, 0.5, 0.228], ["N", 0.5, 0.8333, 0.228], ["N", 0.5, 0.3333, 0.228], ["N", 0.6667, 0.6667, 0.228], ["N", 0.8333, 1.0, 0.228], ["N", 0.6667, 0.1667, 0.228], ["N", 0.8333, 0.5, 0.228], ["N", 0.0, 0.8333, 0.228], ["N", 1.0, 0.3333, 0.228], ["H", 0.3333, 1.0, 0.2491], ["H", 0.1667, 0.1667, 0.2491], ["H", 0.3333, 0.5, 0.2491], ["H", 0.5, 0.8333, 0.2491], ["H", 0.6667, 0.6667, 0.2491], ["H", 0.6667, 0.1667, 0.2491], ["H", 0.8333, 0.5, 0.2491], ["H", 0.0, 0.8333, 0.2491], ["H", 1.0, 0.3333, 0.2491], ["O", 0.9631, 0.37, 0.7634], ["Sn", 0.5545, 0.1565, 0.6407], ["Si", 0.8126, 0.4813, 0.6285], ["O", 0.3729, 0.2053, 0.6193], ["Si", 0.0046, 0.7831, 0.6901], ["Si", 0.4712, 0.7556, 0.9426], ["O", 0.4188, 0.1487, 0.6678], ["O", 0.1635, 0.076, 0.7287], ["O", 0.6013, 0.5685, 0.8159], ["Si", 0.0174, 0.3412, 0.9509], ["Sn", 0.9893, 0.6494, 0.9363], ["O", 0.1515, 0.5433, 0.7264], ["O", 0.9862, 0.261, 0.9219], ["O", 0.337, 0.6953, 0.617], ["O", 0.7568, 0.193, 0.8114], ["O", 0.4564, 0.2213, 0.7247], ["O", 0.7299, 0.1081, 0.7506], ["O", 0.6801, 0.3249, 0.6163], ["O", 0.8451, 0.6304, 0.9617], ["Sn", 0.119, 0.9773, 0.9376], ["Si", 0.4527, 0.2339, 0.9418], ["O", 0.7428, 0.9885, 0.8593], ["Sn", 0.6629, 0.9593, 0.8223], ["Si", 0.8425, 0.948, 0.6962], ["O", 0.1429, 0.8301, 0.9608], ["O", 0.0132, 0.1216, 0.7632], ["O", 0.7834, 0.5971, 0.6149], ["O", 0.9573, 0.5093, 0.8502], ["O", 0.1671, 0.7154, 0.8781], ["O", 0.413, 0.3781, 0.7662], ["Sn", 0.5951, 0.9133, 0.7376], ["O", 0.165, 0.3144, 0.7265], ["O", 0.7982, 0.5201, 0.7968], ["O", 0.0013, 0.4794, 0.9608], ["Si", 0.6577, 0.613, 0.8784], ["O", 0.2827, 0.8101, 0.8233], ["Sn", 0.9053, 0.1978, 0.7837], ["O", 0.5497, 0.5435, 0.9648], ["O", 0.4981, 0.0139, 0.965], ["O", 0.6306, 0.8453, 0.9591], ["Si", 0.7134, 0.0026, 0.6464], ["O", 0.1682, 0.8787, 0.6153], ["O", 0.1837, 0.4454, 0.6783], ["O", 0.6865, 0.106, 0.9236], ["Si", 0.2655, 0.4212, 0.6525], ["O", 0.1722, 0.1146, 0.9082], ["O", 0.5245, 0.7614, 0.8241], ["Si", 0.8351, 0.931, 0.8747], ["O", 0.5201, 0.0053, 0.8038], ["O", 0.9941, 0.7755, 0.6566], ["O", 0.8095, 0.9857, 0.7957], ["O", 0.5558, 0.2706, 0.8193], ["O", 0.6883, 0.8606, 0.711], ["O", 0.9184, 0.8582, 0.7], ["O", 0.777, 0.7671, 0.8673], ["Sn", 0.4895, 0.4295, 0.728], ["Sn", 0.6322, 0.2074, 0.7324], ["O", 0.4491, 0.6199, 0.9253], ["Si", 0.5203, 0.5249, 0.9323], ["O", 0.4735, 0.7879, 0.7653], ["O", 0.4918, 0.0057, 0.7207], ["O", 0.4592, 0.8644, 0.9216], ["Si", 0.3053, 0.1742, 0.6505], ["Si", 0.8431, 0.616, 0.7668], ["O", 0.6264, 0.4882, 0.6978], ["O", 0.5871, 0.2984, 0.9621], ["O", 0.15, 0.0431, 0.6524], ["Si", 0.5251, 0.026, 0.9323], ["O", 0.022, 0.8118, 0.9133], ["O", 0.4162, 0.5649, 0.6508], ["O", 0.9759, 0.5181, 0.9073], ["Si", 0.4916, 0.6054, 0.8318], ["O", 0.3447, 0.699, 0.9644], ["Si", 0.0565, 0.5481, 0.8776], ["O", 0.8263, 0.9842, 0.6647], ["Si", 0.2235, 0.4631, 0.7112], ["Si", 0.0735, 0.1506, 0.7317], ["O", 0.9558, 0.4914, 0.6184], ["Si", 0.0672, 0.5312, 0.7553], ["Sn", 0.5681, 0.4118, 0.7906], ["O", 0.5641, 0.6803, 0.6069], ["O", 0.3034, 0.1419, 0.9608], ["Sn", 0.8394, 0.5804, 0.836], ["O", 0.4513, 0.1152, 0.9213], ["O", 0.1338, 0.4579, 0.8738], ["O", 0.9387, 0.0945, 0.7117], ["O", 0.88, 0.7734, 0.7713], ["O", 0.4798, 0.0029, 0.6156], ["O", 0.2341, 0.2586, 0.8617], ["O", 0.7703, 0.0632, 0.6159], ["Si", 0.4705, 0.7008, 0.6315], ["O", 0.4407, 0.3568, 0.9259], ["O", 0.7712, 0.3584, 0.7109], ["Sn", 0.9979, 0.9546, 0.7932], ["O", 0.0316, 0.2452, 0.816], ["O", 0.7744, 0.4472, 0.6607], ["O", 0.3339, 0.4993, 0.8226], ["O", 0.3031, 0.3053, 0.6643], ["O", 0.5125, 0.5897, 0.865], ["O", 0.164, 0.8543, 0.7015], ["Sn", 0.166, 0.3671, 0.8425], ["Sn", 0.168, 0.837, 0.8492], ["O", 0.9113, 0.6231, 0.7002], ["O", 0.188, 0.3676, 0.6228], ["O", 0.1595, 0.3637, 0.9646], ["O", 0.9493, 0.9198, 0.6157], ["O", 0.6086, 0.2473, 0.7719], ["O", 0.7039, 0.507, 0.8654], ["O", 0.9778, 0.007, 0.9598], ["O", 0.876, 0.2035, 0.9671], ["O", 0.5758, 0.8459, 0.6463], ["O", 0.2377, 0.025, 0.8619], ["Si", 0.7681, 0.482, 0.6931], ["O", 0.9663, 0.6006, 0.7528], ["Sn", 0.8349, 0.0677, 0.9343], ["Sn", 0.327, 0.8123, 0.7847], ["Si", 0.1604, 0.105, 0.8748], ["O", 0.3926, 0.5313, 0.7157], ["O", 0.8234, 0.933, 0.9078], ["O", 0.282, 0.9368, 0.7634], ["Sn", 0.2965, 0.0092, 0.7255], ["Si", 0.061, 0.9004, 0.6341], ["O", 0.1791, 0.6167, 0.7791], ["Si", 0.6068, 0.1781, 0.8021], ["O", 0.9857, 0.7763, 0.8306], ["O", 0.6754, 0.1097, 0.6626], ["O", 0.996, 0.021, 0.8649], ["O", 0.6832, 0.52, 0.754], ["O", 0.6548, 0.5939, 0.9114]]}, "structure_after_r2scan": {"lattice_angstrom": [[9.567, 5.524, 0.0], [-9.567, 5.524, 0.0], [0.0, 0.0, 48.378]], "sites_fractional": [["Ga", 0.999, 0.4953, 0.5808], ["Ga", 0.1695, 0.8361, 0.5791], ["Ga", 0.9935, 0.9869, 0.5805], ["Ga", 0.1726, 0.3354, 0.5851], ["Ga", 0.333, 0.6696, 0.5804], ["Ga", 0.3374, 0.1644, 0.5822], ["Ga", 0.51, 0.5182, 0.5791], ["Ga", 0.6625, 0.8188, 0.5781], ["Ga", 0.5002, 0.9966, 0.5784], ["Ga", 0.6684, 0.3308, 0.5777], ["Ga", 0.8352, 0.6594, 0.5791], ["Ga", 0.828, 0.1521, 0.5822], ["N", 0.1651, 0.6647, 0.5675], ["N", 0.337, 0.0037, 0.5658], ["N", 0.1671, 0.1638, 0.5709], ["N", 0.333, 0.4993, 0.568], ["N", 0.5016, 0.8313, 0.5658], ["N", 0.5006, 0.3382, 0.569], ["N", 0.6773, 0.6647, 0.5634], ["N", 0.8304, 0.9906, 0.5668], ["N", 0.6699, 0.1644, 0.5666], ["N", 0.835, 0.4933, 0.5651], ["N", 0.9995, 0.8263, 0.5656], ["N", 0.0009, 0.325, 0.5702], ["Ga", 0.1661, 0.6665, 0.5268], ["Ga", 0.3337, 0.0008, 0.5261], ["Ga", 0.1668, 0.1667, 0.5281], ["Ga", 0.3324, 0.4995, 0.5271], ["Ga", 0.5001, 0.8331, 0.526], ["Ga", 0.4997, 0.3342, 0.527], ["Ga", 0.6686, 0.6667, 0.5247], ["Ga", 0.833, 0.9988, 0.5266], ["Ga", 0.6677, 0.1661, 0.5263], ["Ga", 0.8341, 0.4999, 0.5257], ["Ga", 0.9994, 0.832, 0.5261], ["Ga", 0.0002, 0.3317, 0.5281], ["N", 0.0, 0.5, 0.513], ["N", 0.1667, 0.8333, 0.513], ["N", 0.0, 0.0, 0.513], ["N", 0.1667, 0.3333, 0.513], ["N", 0.3333, 0.6667, 0.513], ["N", 0.3333, 0.1667, 0.513], ["N", 0.5, 0.5, 0.513], ["N", 0.6667, 0.8333, 0.513], ["N", 0.5, 0.0, 0.513], ["N", 0.6667, 0.3333, 0.513], ["N", 0.8333, 0.6667, 0.513], ["N", 0.8333, 0.1667, 0.513], ["Ga", 0.0, 0.5, 0.4726], ["Ga", 0.1667, 0.8333, 0.4726], ["Ga", 0.0, 0.0, 0.4726], ["Ga", 0.1667, 0.3333, 0.4726], ["Ga", 0.3333, 0.6667, 0.4726], ["Ga", 0.3333, 0.1667, 0.4726], ["Ga", 0.5, 0.5, 0.4726], ["Ga", 0.6667, 0.8333, 0.4726], ["Ga", 0.5, 0.0, 0.4726], ["Ga", 0.6667, 0.3333, 0.4726], ["Ga", 0.8333, 0.6667, 0.4726], ["Ga", 0.8333, 0.1667, 0.4726], ["N", 0.1667, 0.6667, 0.4594], ["N", 0.3333, 1.0, 0.4594], ["N", 0.1667, 0.1667, 0.4594], ["N", 0.3333, 0.5, 0.4594], ["N", 0.5, 0.8333, 0.4594], ["N", 0.5, 0.3333, 0.4594], ["N", 0.6667, 0.6667, 0.4594], ["N", 0.8333, 1.0, 0.4594], ["N", 0.6667, 0.1667, 0.4594], ["N", 0.8333, 0.5, 0.4594], ["N", 0.0, 0.8333, 0.4594], ["N", 1.0, 0.3333, 0.4594], ["Ga", 0.1667, 0.6667, 0.4189], ["Ga", 0.3333, 1.0, 0.4189], ["Ga", 0.1667, 0.1667, 0.4189], ["Ga", 0.3333, 0.5, 0.4189], ["Ga", 0.5, 0.8333, 0.4189], ["Ga", 0.5, 0.3333, 0.4189], ["Ga", 0.6667, 0.6667, 0.4189], ["Ga", 0.8333, 1.0, 0.4189], ["Ga", 0.6667, 0.1667, 0.4189], ["Ga", 0.8333, 0.5, 0.4189], ["Ga", 0.0, 0.8333, 0.4189], ["Ga", 1.0, 0.3333, 0.4189], ["N", 0.0, 0.5, 0.4057], ["N", 0.1667, 0.8333, 0.4057], ["N", 0.0, 0.0, 0.4057], ["N", 0.1667, 0.3333, 0.4057], ["N", 0.3333, 0.6667, 0.4057], ["N", 0.3333, 0.1667, 0.4057], ["N", 0.5, 0.5, 0.4057], ["N", 0.6667, 0.8333, 0.4057], ["N", 0.5, 0.0, 0.4057], ["N", 0.6667, 0.3333, 0.4057], ["N", 0.8333, 0.6667, 0.4057], ["N", 0.8333, 0.1667, 0.4057], ["Ga", 0.0, 0.5, 0.3652], ["Ga", 0.1667, 0.8333, 0.3652], ["Ga", 0.0, 0.0, 0.3652], ["Ga", 0.1667, 0.3333, 0.3652], ["Ga", 0.3333, 0.6667, 0.3652], ["Ga", 0.3333, 0.1667, 0.3652], ["Ga", 0.5, 0.5, 0.3652], ["Ga", 0.6667, 0.8333, 0.3652], ["Ga", 0.5, 0.0, 0.3652], ["Ga", 0.6667, 0.3333, 0.3652], ["Ga", 0.8333, 0.6667, 0.3652], ["Ga", 0.8333, 0.1667, 0.3652], ["N", 0.1667, 0.6667, 0.352], ["N", 0.3333, 1.0, 0.352], ["N", 0.1667, 0.1667, 0.352], ["N", 0.3333, 0.5, 0.352], ["N", 0.5, 0.8333, 0.352], ["N", 0.5, 0.3333, 0.352], ["N", 0.6667, 0.6667, 0.352], ["N", 0.8333, 1.0, 0.352], ["N", 0.6667, 0.1667, 0.352], ["N", 0.8333, 0.5, 0.352], ["N", 0.0, 0.8333, 0.352], ["N", 1.0, 0.3333, 0.352], ["H", 0.3333, 1.0, 0.3309], ["H", 0.1667, 0.1667, 0.3309], ["H", 0.3333, 0.5, 0.3309], ["H", 0.5, 0.8333, 0.3309], ["H", 0.6667, 0.6667, 0.3309], ["H", 0.6667, 0.1667, 0.3309], ["H", 0.8333, 0.5, 0.3309], ["H", 0.0, 0.8333, 0.3309], ["H", 1.0, 0.3333, 0.3309], ["Ga", 0.9962, 0.4952, 1.0], ["Ga", 0.1657, 0.8323, 0.9999], ["Ga", 0.9935, 0.999, 0.999], ["Ga", 0.1689, 0.3368, 0.0013], ["Ga", 0.3342, 0.6672, 0.0007], ["Ga", 0.3284, 0.1628, 0.0003], ["Ga", 0.5039, 0.5034, 0.0006], ["Ga", 0.6608, 0.8316, 0.9981], ["Ga", 0.4994, 0.999, 0.0014], ["Ga", 0.655, 0.3272, 0.998], ["Ga", 0.8338, 0.6622, 0.997], ["Ga", 0.8333, 0.17, 0.0044], ["N", 0.1631, 0.6639, 0.0124], ["N", 0.3305, 0.9983, 0.0135], ["N", 0.1621, 0.1641, 0.0125], ["N", 0.3368, 0.5018, 0.0137], ["N", 0.5003, 0.8334, 0.0142], ["N", 0.4931, 0.331, 0.0133], ["N", 0.6732, 0.6722, 0.0125], ["N", 0.828, 0.9969, 0.0127], ["N", 0.6646, 0.1687, 0.0138], ["N", 0.8269, 0.4923, 0.0119], ["N", 0.9978, 0.8334, 0.012], ["N", 0.0024, 0.3368, 0.0153], ["Ga", 0.1662, 0.6663, 0.0533], ["Ga", 0.3327, 0.9997, 0.0537], ["Ga", 0.166, 0.166, 0.0534], ["Ga", 0.3344, 0.5005, 0.0538], ["Ga", 0.5009, 0.8334, 0.0539], ["Ga", 0.4993, 0.3332, 0.0535], ["Ga", 0.6687, 0.6684, 0.0529], ["Ga", 0.8322, 0.998, 0.0535], ["Ga", 0.6657, 0.1677, 0.0539], ["Ga", 0.8319, 0.4987, 0.0527], ["Ga", 0.999, 0.8329, 0.0528], ["Ga", 0.0011, 0.335, 0.0547], ["N", 0.0, 0.5, 0.0669], ["N", 0.1667, 0.8333, 0.0669], ["N", 0.0, 0.0, 0.0669], ["N", 0.1667, 0.3333, 0.0669], ["N", 0.3333, 0.6667, 0.0669], ["N", 0.3333, 0.1667, 0.0669], ["N", 0.5, 0.5, 0.0669], ["N", 0.6667, 0.8333, 0.0669], ["N", 0.5, 0.0, 0.0669], ["N", 0.6667, 0.3333, 0.0669], ["N", 0.8333, 0.6667, 0.0669], ["N", 0.8333, 0.1667, 0.0669], ["Ga", 0.0, 0.5, 0.1074], ["Ga", 0.1667, 0.8333, 0.1074], ["Ga", 0.0, 0.0, 0.1074], ["Ga", 0.1667, 0.3333, 0.1074], ["Ga", 0.3333, 0.6667, 0.1074], ["Ga", 0.3333, 0.1667, 0.1074], ["Ga", 0.5, 0.5, 0.1074], ["Ga", 0.6667, 0.8333, 0.1074], ["Ga", 0.5, 0.0, 0.1074], ["Ga", 0.6667, 0.3333, 0.1074], ["Ga", 0.8333, 0.6667, 0.1074], ["Ga", 0.8333, 0.1667, 0.1074], ["N", 0.1667, 0.6667, 0.1206], ["N", 0.3333, 1.0, 0.1206], ["N", 0.1667, 0.1667, 0.1206], ["N", 0.3333, 0.5, 0.1206], ["N", 0.5, 0.8333, 0.1206], ["N", 0.5, 0.3333, 0.1206], ["N", 0.6667, 0.6667, 0.1206], ["N", 0.8333, 1.0, 0.1206], ["N", 0.6667, 0.1667, 0.1206], ["N", 0.8333, 0.5, 0.1206], ["N", 0.0, 0.8333, 0.1206], ["N", 1.0, 0.3333, 0.1206], ["Ga", 0.1667, 0.6667, 0.1611], ["Ga", 0.3333, 1.0, 0.1611], ["Ga", 0.1667, 0.1667, 0.1611], ["Ga", 0.3333, 0.5, 0.1611], ["Ga", 0.5, 0.8333, 0.1611], ["Ga", 0.5, 0.3333, 0.1611], ["Ga", 0.6667, 0.6667, 0.1611], ["Ga", 0.8333, 1.0, 0.1611], ["Ga", 0.6667, 0.1667, 0.1611], ["Ga", 0.8333, 0.5, 0.1611], ["Ga", 0.0, 0.8333, 0.1611], ["Ga", 1.0, 0.3333, 0.1611], ["N", 0.0, 0.5, 0.1743], ["N", 0.1667, 0.8333, 0.1743], ["N", 0.0, 0.0, 0.1743], ["N", 0.1667, 0.3333, 0.1743], ["N", 0.3333, 0.6667, 0.1743], ["N", 0.3333, 0.1667, 0.1743], ["N", 0.5, 0.5, 0.1743], ["N", 0.6667, 0.8333, 0.1743], ["N", 0.5, 0.0, 0.1743], ["N", 0.6667, 0.3333, 0.1743], ["N", 0.8333, 0.6667, 0.1743], ["N", 0.8333, 0.1667, 0.1743], ["Ga", 0.0, 0.5, 0.2147], ["Ga", 0.1667, 0.8333, 0.2147], ["Ga", 0.0, 0.0, 0.2147], ["Ga", 0.1667, 0.3333, 0.2147], ["Ga", 0.3333, 0.6667, 0.2147], ["Ga", 0.3333, 0.1667, 0.2147], ["Ga", 0.5, 0.5, 0.2147], ["Ga", 0.6667, 0.8333, 0.2147], ["Ga", 0.5, 0.0, 0.2147], ["Ga", 0.6667, 0.3333, 0.2147], ["Ga", 0.8333, 0.6667, 0.2147], ["Ga", 0.8333, 0.1667, 0.2147], ["N", 0.1667, 0.6667, 0.228], ["N", 0.3333, 1.0, 0.228], ["N", 0.1667, 0.1667, 0.228], ["N", 0.3333, 0.5, 0.228], ["N", 0.5, 0.8333, 0.228], ["N", 0.5, 0.3333, 0.228], ["N", 0.6667, 0.6667, 0.228], ["N", 0.8333, 1.0, 0.228], ["N", 0.6667, 0.1667, 0.228], ["N", 0.8333, 0.5, 0.228], ["N", 0.0, 0.8333, 0.228], ["N", 1.0, 0.3333, 0.228], ["H", 0.3333, 1.0, 0.2491], ["H", 0.1667, 0.1667, 0.2491], ["H", 0.3333, 0.5, 0.2491], ["H", 0.5, 0.8333, 0.2491], ["H", 0.6667, 0.6667, 0.2491], ["H", 0.6667, 0.1667, 0.2491], ["H", 0.8333, 0.5, 0.2491], ["H", 0.0, 0.8333, 0.2491], ["H", 1.0, 0.3333, 0.2491], ["O", 0.0014, 0.3845, 0.7679], ["Sn", 0.5512, 0.1493, 0.6396], ["Si", 0.8224, 0.4815, 0.6285], ["O", 0.3873, 0.1896, 0.6222], ["Si", 0.0302, 0.7904, 0.6884], ["Si", 0.4829, 0.7525, 0.9421], ["O", 0.4091, 0.1215, 0.6712], ["O", 0.2096, 0.1022, 0.7228], ["O", 0.628, 0.5915, 0.815], ["Si", 0.0165, 0.3306, 0.9506], ["Sn", 0.0058, 0.6496, 0.9371], ["O", 0.1757, 0.5456, 0.7268], ["O", 0.9839, 0.2478, 0.9218], ["O", 0.3445, 0.6951, 0.6177], ["O", 0.7814, 0.191, 0.8111], ["O", 0.4965, 0.2366, 0.7238], ["O", 0.7697, 0.121, 0.7508], ["O", 0.6842, 0.3254, 0.6176], ["O", 0.8566, 0.6356, 0.9605], ["Sn", 0.1268, 0.9737, 0.9386], ["Si", 0.4584, 0.2285, 0.942], ["O", 0.7511, 0.9788, 0.8577], ["Sn", 0.6664, 0.9568, 0.8219], ["Si", 0.8652, 0.9525, 0.6964], ["O", 0.1536, 0.8281, 0.9612], ["O", 0.0429, 0.1005, 0.7646], ["O", 0.795, 0.5991, 0.6154], ["O", 0.0119, 0.6362, 0.8509], ["O", 0.2399, 0.7169, 0.8734], ["O", 0.4489, 0.3908, 0.7664], ["Sn", 0.6271, 0.9265, 0.7365], ["O", 0.1718, 0.3146, 0.7321], ["O", 0.8354, 0.5568, 0.7981], ["O", 0.0033, 0.4738, 0.9593], ["Si", 0.6679, 0.6037, 0.8788], ["O", 0.2633, 0.855, 0.8141], ["Sn", 0.9259, 0.1987, 0.7825], ["O", 0.5564, 0.5382, 0.9647], ["O", 0.5017, 0.0049, 0.9648], ["O", 0.6443, 0.848, 0.9582], ["Si", 0.7216, 0.0087, 0.647], ["O", 0.1781, 0.8925, 0.6145], ["O", 0.1919, 0.425, 0.6804], ["O", 0.6901, 0.0969, 0.9227], ["Si", 0.2807, 0.4184, 0.6533], ["O", 0.1793, 0.111, 0.909], ["O", 0.5238, 0.7598, 0.8242], ["Si", 0.8449, 0.9292, 0.8749], ["O", 0.5354, 0.0193, 0.806], ["O", 0.0069, 0.7758, 0.6555], ["O", 0.8111, 0.9738, 0.7939], ["O", 0.5908, 0.2902, 0.8191], ["O", 0.7175, 0.8562, 0.7135], ["O", 0.9496, 0.8712, 0.6986], ["O", 0.7956, 0.7624, 0.8663], ["Sn", 0.5166, 0.4331, 0.7274], ["Sn", 0.6695, 0.2223, 0.7324], ["O", 0.469, 0.6217, 0.9237], ["Si", 0.5303, 0.5197, 0.9325], ["O", 0.5167, 0.8251, 0.7678], ["O", 0.5406, 0.0262, 0.7177], ["O", 0.4641, 0.8581, 0.9213], ["Si", 0.3099, 0.1662, 0.6524], ["Si", 0.8768, 0.6249, 0.7658], ["O", 0.6583, 0.502, 0.6986], ["O", 0.5924, 0.2932, 0.962], ["O", 0.1503, 0.0456, 0.6531], ["Si", 0.5298, 0.0199, 0.9324], ["O", 0.0456, 0.8116, 0.9124], ["O", 0.4225, 0.5702, 0.6529], ["O", 0.0136, 0.5406, 0.9044], ["Si", 0.5033, 0.6078, 0.8319], ["O", 0.3579, 0.6864, 0.964], ["Si", 0.0872, 0.5733, 0.8747], ["O", 0.8358, 0.9976, 0.667], ["Si", 0.2377, 0.4539, 0.7126], ["Si", 0.1026, 0.149, 0.7313], ["O", 0.9629, 0.488, 0.6179], ["Si", 0.1039, 0.541, 0.7564], ["Sn", 0.6057, 0.4288, 0.7903], ["O", 0.5683, 0.6775, 0.6076], ["O", 0.3086, 0.138, 0.9606], ["Sn", 0.8467, 0.6455, 0.8351], ["O", 0.4565, 0.1099, 0.9211], ["O", 0.0846, 0.4402, 0.8603], ["O", 0.9595, 0.094, 0.7143], ["O", 0.9144, 0.7865, 0.7643], ["O", 0.4906, 0.9943, 0.6156], ["O", 0.2429, 0.2579, 0.8634], ["O", 0.7878, 0.0788, 0.6178], ["Si", 0.479, 0.7025, 0.632], ["O", 0.4484, 0.3523, 0.9254], ["O", 0.8094, 0.3749, 0.7118], ["Sn", 0.9686, 0.9371, 0.7902], ["O", 0.0531, 0.214, 0.8133], ["O", 0.798, 0.4557, 0.6613], ["O", 0.3495, 0.4895, 0.8226], ["O", 0.3304, 0.3094, 0.665], ["O", 0.5289, 0.5919, 0.8646], ["O", 0.1913, 0.86, 0.6984], ["Sn", 0.1751, 0.3536, 0.8405], ["Sn", 0.194, 0.8356, 0.8506], ["O", 0.9401, 0.6352, 0.7012], ["O", 0.2063, 0.3624, 0.6237], ["O", 0.1591, 0.3555, 0.9643], ["O", 0.9521, 0.9226, 0.6163], ["O", 0.6473, 0.2598, 0.7721], ["O", 0.721, 0.511, 0.8623], ["O", 0.9796, 0.9995, 0.9593], ["O", 0.8758, 0.1969, 0.9672], ["O", 0.5899, 0.8478, 0.6469], ["O", 0.2396, 0.0181, 0.8623], ["Si", 0.7991, 0.4937, 0.6932], ["O", 0.0018, 0.6086, 0.754], ["Sn", 0.8317, 0.0523, 0.9359], ["Sn", 0.35, 0.8379, 0.7808], ["Si", 0.1668, 0.1014, 0.8762], ["O", 0.4066, 0.5201, 0.7162], ["O", 0.8222, 0.9225, 0.9073], ["O", 0.3231, 0.9575, 0.755], ["Sn", 0.3391, 0.03, 0.7162], ["Si", 0.0662, 0.9041, 0.6334], ["O", 0.2246, 0.6343, 0.7783], ["Si", 0.6362, 0.1915, 0.8028], ["O", 0.9904, 0.8415, 0.8221], ["O", 0.6729, 0.1093, 0.6631], ["O", 0.0044, 0.0246, 0.8654], ["O", 0.7181, 0.5267, 0.7539], ["O", 0.6667, 0.5825, 0.9112]]}, "definitions": "The barrier for holes is the channel's valence edge less the insulator's, and that for electrons is the insulator's conduction edge less the channel's. By our own rule, the glass's valence edge passes over one filled level for every 20 anions, which in oxides usually puts it 0.2 to 0.7 eV under the highest, and with nitrogen can put it further. Its conduction edge passes over up to as many empty levels that are spread over fewer than ten atoms.", "run_times": ["r²SCAN and HSE06 on the channel's crystal (4 atoms): 11 s on 16 vCPUs (Intel Xeon).", "melt, quench and vibrations of the glass with PET-MAD, 6 runs (114 atoms): 1,793 to 2,736 s each on 4 vCPUs (AMD EPYC).", "r²SCAN relaxation of the glass in the DFT code, 6 runs (114 atoms): 236 to 503 s each on 16 vCPUs (AMD EPYC).", "levels of the glass in the DFT code, once with HSE06 and twice with dielectric-dependent PBE0, 6 runs (114 atoms): 287 to 449 s each on 16 vCPUs (AMD EPYC).", "melt and quench of the insulator on the channel with PET-MAD, 10 runs (297 atoms): 664 to 1,768 s each on 16 vCPUs (AMD EPYC, Intel Xeon).", "r²SCAN relaxation of the stack in the DFT code, 10 runs (387 atoms): 360 to 1,059 s each on 16 vCPUs (AMD EPYC, Intel Xeon)."]}